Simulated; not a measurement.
{"series": "Selective deposition: Ru(EtCp)₂ [bis(ethylcyclopentadienyl)ruthenium], after BuSH [butanethiol], on two surfaces. The first is bare Ru(0001), and the second is each member in turn", "what_changes": "the second surface", "about": "These values are gathered from the members' own records, and the series may have further members that aren't given here. A pair of members is compared in the methods that have both. The methods disagree on it if two put it in opposite orders, each by more than any stated margin, and it's otherwise too close to tell if one is within that margin. Signs are counted likewise. A percentage is null where the mean size is within the margin. Agreement between methods doesn't show that they're right.", "quantities": [{"quantity": "the inhibitor's binding energy on the first clean surface less that on the second, in eV, which is negative where the first binds it more strongly", "methods_and_checks": ["Plane-wave PAW DFT, on periodic slabs. Learned potentials quenched any glass and proposed the poses and paths, and r²SCAN+rVV10 refined the lowest, so it gives the structures, bond lengths and charges. The other functionals' energies are single points on those structures, with hybrids only where the slab has a gap. A lower pose or path may exist, and only a few sorts of first reaction were searched. This method's transition states missed our check against measurements: r²SCAN+rVV10 put 18 of 19, mostly of small molecules on silicon and metals, lower against the gas than experiments do, and was off by 0.38 eV on average (76% of their mean size, or 3.7 decades in a rate at 250 °C), and rev-vdW-DF2 by 0.30 eV (59%). A second check judged r²SCAN+rVV10's mean errors by pass marks that we fixed beforehand. Its measurements are mostly of small molecules, and its desorptions mostly of weakly bound ones, near 200 K. The 55 free-energy barriers to desorption from metals were 22% off, mostly too high, which passes, but is no better than guessing one value for all (rev-vdW-DF2 was 30% off, mostly too low, and misses). Without Au and Ag r²SCAN+rVV10's error is 32%, which would miss. The 31 on bare oxides and graphite were 18% off, which passes (rev-vdW-DF2 was 29% off, and misses). The 20 prefactors of desorption were 1.5 decades off, mostly too high, which only just passes, but is no better than guessing one value for all. The 16 free-energy barriers to a first reaction on metals were 26% off, mostly too low, which misses (rev-vdW-DF2 was 26% off, mostly too low, and misses). The 14 free-energy barriers to a layer's decomposition on metals were 51% off, mostly too high, which misses, and is no better than guessing one value for all (rev-vdW-DF2 was 50% off, and misses). The worst was four times too high, in a perfect layer that left its fragments no free site, and 3 more layers gave no value. The 10 chances that a precursor reacts at a collision were 4.2 decades off, too high in 8, which misses, and is no better than guessing one value for all (rev-vdW-DF2 was 4.0 decades off, too high in 8, and misses). About half of those references are our estimates from the dose that saturates a face, whereas the calculation is for its best site. The 12 chances that H₂ or CH₄ reacts at a collision with a metal were 1.6 decades off, too high in 12, which passes (rev-vdW-DF2 was 1.0 decades off, too high in 10, and passes). The 43 full layers' densities were 27% off, which misses. On metals the outcome was right for 42 of 43 molecules that react on heating, and 18 of 27 that leave whole, which misses. Another 5 of its slowest cases hadn't ended. No rate was checked for a precursor of Mo, Ru or Hf, on a native oxide, or for any precursor on a layer. These are calculated steps on ideal slabs, and no forecast of whether or where a film grows, even where the methods agree. A rule that we built on such steps called 22 of 50 published cases of selective deposition rightly (44%), where always saying “no selectivity” gets 25."], "members": [{"member": "4H-SiC(0001), with one H on each top Si atom", "r²SCAN+rVV10": -1.72, "rev-vdW-DF2": -1.4, "optB88-vdW": -1.2}, {"member": "4H-SiC(0001), with one OH on each top Si atom", "r²SCAN+rVV10": -1.55, "rev-vdW-DF2": -1.32, "optB88-vdW": -1.07}, {"member": "AlN(0001), with NH₂ on three in four of the top Al atoms and NH₃ on the rest", "r²SCAN+rVV10": -1.54, "rev-vdW-DF2": -1.29, "optB88-vdW": -1.06}, {"member": "GaN(0001), with OH on three in four of the top Ga atoms and H₂O on the rest", "r²SCAN+rVV10": -1.43, "rev-vdW-DF2": -1.19, "optB88-vdW": -0.96}, {"member": "aminated monoclinic HfO₂(001), with 3.8 bridging NH₂ and 3.8 bridging OH per nm²", "r²SCAN+rVV10": -1.23, "rev-vdW-DF2": -1.08, "optB88-vdW": -0.84}, {"member": "amorphous HfO₂ with 6.7 F per nm²", "note": "Its binding on fluorinated HfO₂ has these doubts. The face has rearranged under the bound molecule, in that 1 of its Hf–F bonds parted. The binding includes that, and no barrier to it was searched for.", "r²SCAN+rVV10": -0.68, "rev-vdW-DF2": -0.59, "optB88-vdW": -0.31}, {"member": "amorphous HfO₂ with 6.7 OH per nm²", "r²SCAN+rVV10": -0.98, "rev-vdW-DF2": -0.82, "optB88-vdW": -0.54}, {"member": "amorphous InGaZnO₄ with 6.9 OH per nm²", "r²SCAN+rVV10": -1.08, "rev-vdW-DF2": -0.94, "optB88-vdW": -0.67}, {"member": "amorphous Si₂N₂O with 1.7 NH₂, 3.4 OH and 3.4 NH per nm²", "r²SCAN+rVV10": -1.35, "rev-vdW-DF2": -1.1, "optB88-vdW": -0.86}, {"member": "amorphous Si₃N₄ with 4.3 F and 4.3 NH per nm²", "r²SCAN+rVV10": -1.38, "rev-vdW-DF2": -1.12, "optB88-vdW": -0.88}, {"member": "amorphous Si₃N₄ with 4.3 NH₂ and 4.3 NH per nm²", "r²SCAN+rVV10": -1.31, "rev-vdW-DF2": -1.06, "optB88-vdW": -0.84}, {"member": "amorphous Ta₂O₅ with 4.7 OH per nm²", "r²SCAN+rVV10": -0.83, "rev-vdW-DF2": -0.63, "optB88-vdW": -0.3}, {"member": "amorphous TiO₂ with 4.1 OH per nm²", "r²SCAN+rVV10": -0.97, "rev-vdW-DF2": -0.79, "optB88-vdW": -0.48}, {"member": "bare amorphous HfO₂", "r²SCAN+rVV10": -0.38, "rev-vdW-DF2": -0.29, "optB88-vdW": -0.05}, {"member": "chlorinated monoclinic HfO₂(-111), with 2.3 terminal Cl and 6.9 bridging Cl per nm²", "r²SCAN+rVV10": -1.56, "rev-vdW-DF2": -1.29, "optB88-vdW": -1.07}, {"member": "dried amorphous SiO₂, with strained, exposed Si and 1.4 free OH per nm²", "rev-vdW-DF2": -0.64, "optB88-vdW": -0.36}, {"member": "hydroxylated hexagonal La₂O₃(0001), with 10.0 OH per nm²", "note": "Its binding on La₂O₃ has these doubts. The face has rearranged under the bound molecule, in that 1 of its La–O bonds parted. The binding includes that, and no barrier to it was searched for.", "r²SCAN+rVV10": -1.26, "rev-vdW-DF2": -1.08, "optB88-vdW": -0.86}, {"member": "hydroxylated monoclinic HfO₂(-111), with 2.3 terminal OH and 2.3 bridging OH per nm²", "r²SCAN+rVV10": -0.83, "rev-vdW-DF2": -0.71, "optB88-vdW": -0.46}, {"member": "hydroxylated monoclinic ZrO₂(-111), with 4.5 bridging OH per nm²", "note": "Its binding on ZrO₂ has these doubts. The face has rearranged under the bound molecule, in that 1 of its Zr–O bonds parted. The binding includes that, and no barrier to it was searched for.", "r²SCAN+rVV10": -0.94, "rev-vdW-DF2": -0.76, "optB88-vdW": -0.53}, {"member": "hydroxylated rutile SnO₂(110), with 4.7 terminal OH and 4.7 bridging OH per nm²", "r²SCAN+rVV10": -1.41, "rev-vdW-DF2": -1.17, "optB88-vdW": -0.91}, {"member": "hydroxylated wurtzite ZnO(0001), with 5.6 bridging OH per nm²", "note": "Its binding on ZnO has these doubts. The face has rearranged under the bound molecule, in that 4 of its Zn–O bonds parted. The binding includes that, and no barrier to it was searched for.", "r²SCAN+rVV10": -1.13, "rev-vdW-DF2": -1.13, "optB88-vdW": -0.85}, {"member": "methylated amorphous SiO₂ (a model of SiOCH), with 2.8 Si–CH₃ and 1.4 OH per nm²", "r²SCAN+rVV10": -1.33, "rev-vdW-DF2": -1.02, "optB88-vdW": -0.75}, {"member": "β-Si₃N₄(0001) with 6.0 Cl and 6.0 NH per nm²", "r²SCAN+rVV10": -1.71, "rev-vdW-DF2": -1.42, "optB88-vdW": -1.22}, {"member": "β-Si₃N₄(0001) with 6.0 OH and 6.0 NH per nm²", "r²SCAN+rVV10": -1.46, "rev-vdW-DF2": -1.23, "optB88-vdW": -1.0}, {"member": "β-Si₃N₄(0001) with 6.0 Si–H and 6.0 NH per nm²", "r²SCAN+rVV10": -1.53, "rev-vdW-DF2": -1.24, "optB88-vdW": -1.03}]}]}